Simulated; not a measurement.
{"formula": "YMnInSe3", "space_group": "P2_1/m", "property": "phonon spectrum", "method": {"name": "harmonic phonons by finite displacements in r²SCAN+rVV10", "program": "The DFT code for the forces and phonopy 4.13 for the interpolation, with our own scripts for the force constants and sums", "known_error": "In our tests of r²SCAN on magnetic insulators, mostly with a U, the highest optical frequency at Γ, without any longitudinal shift, was typically 1% from the measured one and at worst 35% (17 crystals), and the entropy, which lacks the spins' part, up to 22% too low (4)."}, "notes": ["The force constants are from frozen waves at 8 distinct wavevectors, on a superlattice that is at least 8 Å across.", "The LO–TO splitting is from Born charges and ε∞ found by perturbation theory with PBEsol+U, on the crystal as relaxed in PBEsol+U, with a U of 3.9 eV on Mn, so the longitudinal modes and the highest frequency are less sure than the rest.", "The optical frequencies at Γ are without the shift of the longitudinal modes.", "On a superlattice under 10 Å across the displacements may be off by 5% or more, since it has few of the long waves on which they rest.", "The sums over the modes are given whether or not the crystal survives to each temperature, and leave out anharmonicity, thermal expansion and the spins' part.", "An instability between the calculated wavevectors could be missed, as could a weak one to a uniform strain.", "The Debye temperature is that of a Debye spectrum with the same mean frequency, and can lie far from the usual one, which rests on the sound waves.", "The dispersion's lines are in the reciprocal axes of the conventional cell, and run from Γ up to the wave that doubles the primitive cell. A point with * is interpolated, which is least sure for the lowest branches, and can make a real mode imaginary. At ζ = 0 the longitudinal modes have their shift for that direction. On a superlattice under 10 Å across, a low mode with * can be off by half or more, as one was in our test of HfVGe.", "Wavevectors q are in the reciprocal axes of the conventional cell.", "The remaining notes are on the crystal's structure and ground state.", "Without a U, the gap in r²SCAN+rVV10 of a compound with moments on an open d shell can be several times too narrow.", "r²SCAN+rVV10 can choose the wrong magnetic order, or give one to a crystal that really has none."], "structure": {"cell": {"a": 7.927, "b": 4.084, "c": 10.723, "beta": 107.77}, "sites": [["Y", "2e", 0.1992, 0.25, 0.1351], ["Mn", "2e", 0.5565, 0.25, 0.6052], ["In", "2e", 0.7919, 0.25, 0.2956], ["Se", "2e", 0.0561, 0.25, 0.8615], ["Se", "2e", 0.2684, 0.25, 0.425], ["Se", "2e", 0.5427, 0.25, 0.8348]], "relaxed_in": "r²SCAN+rVV10", "starting_structure": "a calculated one from the Open Quantum Materials Database"}, "values": {"has_imaginary_modes": false, "highest_frequency_cm-1": 253, "optical_frequencies_at_gamma_cm-1": [28, 29, 34, 39, 52, 52, 62, 63, 70, 72, 76, 95, 102, 109, 120, 122, 126, 145, 153, 153, 154, 160, 165, 172, 174, 179, 192, 197, 202, 204, 231, 247, 249], "highest_longitudinal_frequency_at_gamma_cm-1": 253, "frequencies_at_zone_boundary_cm-1": {"q = (0, 0, 1/2)": [20, 20, 25, 26, 35, 41, 43, 43, 56, 56, 64, 70, 76, 78, 85, 94, 113, 122, 123, 126, 141, 153, 153, 159, 160, 166, 172, 173, 194, 200, 202, 204, 220, 234, 248, 251], "q = (1/2, 0, 1/2)": [20, 26, 27, 29, 31, 39, 39, 50, 56, 63, 70, 75, 83, 86, 96, 101, 111, 120, 123, 124, 136, 152, 153, 154, 157, 165, 173, 174, 188, 193, 202, 204, 213, 243, 249, 250], "q = (1/2, 0, 0)": [22, 28, 28, 29, 39, 41, 46, 46, 58, 64, 64, 70, 78, 79, 95, 98, 117, 120, 122, 124, 137, 149, 153, 154, 161, 167, 170, 182, 196, 202, 202, 202, 204, 236, 248, 253], "q = (0, 1/2, 1/2)": [34, 34, 50, 50, 53, 53, 55, 55, 67, 67, 81, 81, 102, 102, 106, 106, 121, 121, 124, 124, 152, 152, 162, 162, 164, 164, 174, 174, 181, 181, 194, 194, 219, 219, 249, 249], "q = (0, 1/2, 0)": [34, 34, 50, 50, 54, 54, 56, 56, 67, 67, 90, 90, 94, 94, 104, 104, 121, 121, 124, 124, 155, 155, 162, 162, 164, 164, 170, 170, 186, 186, 194, 194, 217, 217, 250, 250], "q = (1/2, 1/2, 1/2)": [34, 34, 50, 50, 54, 54, 58, 58, 71, 71, 91, 91, 94, 94, 107, 107, 119, 119, 127, 127, 151, 151, 162, 162, 165, 165, 170, 170, 186, 186, 193, 193, 217, 217, 248, 248], "q = (1/2, 1/2, 0)": [34, 34, 48, 48, 54, 54, 61, 61, 70, 70, 82, 82, 102, 102, 107, 107, 120, 120, 126, 126, 149, 149, 162, 162, 166, 166, 172, 172, 181, 181, 196, 196, 218, 218, 248, 248]}, "dispersion_cm-1": {"(ζ, 0, 0)": {"ζ = 0": [0, 0, 0, 28, 29, 34, 40, 52, 58, 62, 63, 69, 76, 85, 95, 108, 109, 120, 122, 126, 146, 153, 153, 154, 160, 165, 172, 179, 192, 197, 201, 202, 204, 236, 249, 252], "ζ = 1/4*": [18, 20, 28, 29, 31, 35, 41, 52, 56, 57, 64, 75, 78, 79, 95, 102, 112, 121, 124, 125, 139, 153, 153, 155, 159, 166, 171, 180, 196, 198, 202, 202, 204, 236, 249, 252], "ζ = 1/2": [22, 28, 28, 29, 39, 41, 46, 46, 58, 64, 64, 70, 78, 79, 95, 98, 117, 120, 122, 124, 137, 149, 153, 154, 161, 167, 170, 182, 196, 202, 202, 202, 204, 236, 248, 253]}, "(0, ζ, 0)": {"ζ = 0": [0, 0, 0, 28, 29, 39, 47, 52, 52, 62, 63, 70, 72, 76, 95, 102, 109, 120, 123, 126, 145, 153, 154, 160, 165, 172, 174, 179, 185, 192, 197, 204, 224, 231, 247, 249], "ζ = 1/4*": [30, 34, 34, 37, 49, 54, 56, 58, 59, 64, 73, 86, 89, 95, 106, 106, 115, 119, 121, 125, 132, 151, 157, 161, 165, 167, 168, 178, 181, 188, 200, 202, 223, 224, 248, 248], "ζ = 1/2": [34, 34, 50, 50, 54, 54, 56, 56, 67, 67, 90, 90, 94, 94, 104, 104, 121, 121, 124, 124, 155, 155, 162, 162, 164, 164, 170, 170, 186, 186, 194, 194, 217, 217, 250, 250]}, "(0, 0, ζ)": {"ζ = 0": [0, 0, 0, 28, 29, 34, 39, 52, 54, 62, 63, 69, 76, 76, 95, 103, 109, 120, 122, 126, 147, 153, 153, 154, 161, 165, 172, 177, 192, 197, 202, 204, 212, 237, 249, 250], "ζ = 1/4*": [11, 16, 24, 27, 28, 36, 39, 51, 55, 56, 62, 74, 75, 76, 94, 95, 111, 122, 122, 126, 143, 153, 153, 157, 161, 165, 172, 175, 194, 198, 202, 204, 216, 236, 248, 251], "ζ = 1/2": [20, 20, 25, 26, 35, 41, 43, 43, 56, 56, 64, 70, 76, 78, 85, 94, 113, 122, 123, 126, 141, 153, 153, 159, 160, 166, 172, 173, 194, 200, 202, 204, 220, 234, 248, 251]}}, "density_of_states": {"bin_width_cm-1": 20, "percent_of_modes": [0, 9, 13, 9, 7, 10, 8, 7, 14, 8, 6, 2, 6]}, "mean_frequency_cm-1": 125, "mean_frequency_by_element_cm-1": {"Y": 139, "Mn": 169, "In": 50, "Se": 130}, "debye_temperature_of_the_mean_frequency_K": 239, "widest_gap_cm-1": 0, "zero_point_energy_meV_per_atom": 23.2, "vibrational_free_energy_meV_per_atom": {"50 K": 22, "100 K": 15, "200 K": -12, "298 K": -51, "600 K": -213, "1000 K": -488}, "vibrational_entropy_J_per_K_mol_atoms": {"50 K": 7.8, "100 K": 18.2, "200 K": 32.9, "298 K": 42.3, "600 K": 59.4, "1000 K": 72.1}, "isochoric_heat_capacity_J_per_K_mol_atoms": {"50 K": 11.2, "100 K": 18.7, "200 K": 23.0, "298 K": 24.0, "600 K": 24.7, "1000 K": 24.9}, "isochoric_specific_heat_at_298_K_J_per_g_K": 0.291, "mean_on_site_force_constant_N_per_m": {"Y": 118, "Mn": 110, "In": 20, "Se": 92}, "rms_displacement_along_one_axis_at_298_K_Å": {"Y": 0.111, "Mn": 0.138, "In": 0.19, "Se": 0.122}, "rms_displacement_along_one_axis_at_0_K_Å": {"Y": 0.043, "Mn": 0.052, "In": 0.058, "Se": 0.046}, "rms_displacement_by_axis_at_298_K_Å": {"Y": {"a": 0.122, "b": 0.091, "c": 0.126}, "Mn": {"a": 0.177, "b": 0.108, "c": 0.144}, "In": {"a": 0.194, "b": 0.19, "c": 0.168}, "Se": {"a": 0.124, "b": 0.111, "c": 0.132}}}, "ground_state": {"method": "r²SCAN+rVV10", "program": "dft", "energy_above_hull_meV_per_atom": 70, "magnetic_order": "antiferromagnetic"}, "notes_on_the_results": {"notes": ["The zone's boundary is listed only where a wave doubles the cell. The softest mode there has 40% of its kinetic energy on In, 37% on Se and 22% on Y, and moves the atoms mostly along a. In moves furthest.", "The spectrum has no gap wider than 6 cm⁻¹.", "The forces are those of its calculated antiferromagnetic order at 0 K."]}, "run_times": {"this_property": ["r²SCAN+rVV10 single point, 97 runs (spin-polarised): from 18 s (12 atoms, 96 k-points) to 2.7 min (24 atoms, 48 k-points) on 16 vCPUs, summing to 1.9 h.", "PBEsol+U single point (12 atoms, 30 k-points, spin-polarised): 26 s on 4 vCPUs (Intel Xeon).", "PBEsol+U relaxation, 2 runs (12 atoms, spin-polarised): 14 s (120 k-points, 2 steps) and 32 s (30 k-points, 9 steps) on 16 vCPUs.", "PBEsol+U single point with band energies, 2 runs (12 atoms, 120 k-points, spin-polarised): 16 s (bands at 29 k-points) and 52 s (bands at 90 k-points) on 16 vCPUs.", "PBEsol+U DFPT permittivity and Born charges with their ground state (12 atoms, 48 k-points, further k-points of its own for the field's response, spin-polarised): 2.4 min on 16 vCPUs (Intel Xeon).", "phonopy, phonon spectrum and thermal properties from given force constants (12 atoms): 5 s on 4 vCPUs (Intel Xeon).", "phonopy, phonon density of states from given force constants (12 atoms): 2 s on 4 vCPUs (Intel Xeon).", "phonopy, phonon dispersion from given force constants (12 atoms): 1 s on 4 vCPUs (Intel Xeon).", "Together these used 32 vCPU-hours."]}}